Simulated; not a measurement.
{"fragment": "CH3CCHCCH2", "formula": "C5H6", "face": "NiAl(100)", "about": "Part of a network of reactions for the thermal atomic layer deposition of NiAl on itself. The slab was cut from the crystal at rev-vdW-DF2's lattice (a = 2.881 Å), and is 8.6 Å thick, with its lowest 57% of atoms held and Al outermost. In rev-vdW-DF2 its surface energy is 26% above that of the lowest face that was tried, (110), at chemical potentials midway between those of the film's equilibria with its two neighbouring solids. In rev-vdW-DF2's tests of this slab with Cl, CO and an adatom, a finer k-mesh than the energies' moved an energy of adsorption by up to 0.02 eV (1.4%), a wider cell (where the site was the same) by 0.007 eV (0.4%), and more held layers by 0.03 eV (1.9%), where the percentages are of those energies' mean size.", "method": "Plane-wave PAW DFT. rev-vdW-DF2 made the structures and vibrations, from starts that learned potentials proposed, and r²SCAN+rVV10, optB88-vdW and RPBE are single points on those structures. optB88-vdW is close kin to rev-vdW-DF2, so their agreement shows little, and RPBE has no dispersion, so it binds large fragments too weakly. A star marks what is adsorbed. Each fragment is alone in its cell on a clean face, where a film that grows is crowded and rough. Energies are electronic, with no zero-point energy unless they say so. The slab is Al48Ni36, with its lowest 48 atoms held, in a cell of 1.00 nm² by 25 Å, with a dipole correction. Its k-mesh is 2×2 shifted for structures and 3×3 shifted for energies, which are extrapolated from a Gaussian smearing of 0.2 eV. Each energy had a search for lower electronic states. rev-vdW-DF2's also tested for a magnet, and the other methods have spin only where it found one. Free molecules and solids were relaxed in rev-vdW-DF2 too, in cells and meshes of their own, and each method has one cutoff for them and the slab. Atoms count as bonded within 1.22 times the sum of their covalent radii plus 0.1 Å, and hollows of different stacking aren't told apart. Wavenumbers are with the slab held still, so by the reduced mass the stretch of a bond to one of its atoms is too low, by up to about half where that atom is much the lighter.", "search": "The learned potential PET-MAD relaxed 112 starts, which were made by docking it at random sites. It then tried 96 changes to the lowest. Another learned potential relaxed 144 more starts. DFT relaxed 3 of the proposed structures.", "known_errors": ["Against 9 binding energies of H, O and small molecules on Ru, Rh and Ir, derived from measurements, the mean absolute error was 0.33 eV (29% of the mean size) in rev-vdW-DF2, 0.49 (43%) in r²SCAN+rVV10, 0.33 (29%) in optB88-vdW and 0.29 (25%) in RPBE. In rev-vdW-DF2, all of them were too strong. RPBE's error is mostly that of NH₃ and two alkanes, which it binds too weakly or not at all. In rev-vdW-DF2, 7 differences between them of over 0.2 eV (0.61 on average) were 25% off, and 100% had the right sign. So rev-vdW-DF2 missed our pass mark (0.2 eV and 25%, with differences under 50% off and 85% right in sign). Trends between faces are barely tested. No measured case had a halogen, a precursor or a large ligand, or was on Mo or a compound.", "A random 75 early fragments were searched again, about three times as hard and from another seed. In rev-vdW-DF2 that found a state over 0.1 eV lower (3% of a mean formation energy) in 6 of them, by at most 0.8 eV. The larger ones among them had had about 50 to 65 starts on PET-MAD, where later ones have 112."], "first_starts_that_became_something_else_on_PET-MAD": {"CH3CCCCH2* + H*": 8, "cyclo[C(CH2)C(CH3)CH]*": 3}, "formation_energy_eV": {"reaction": "5 CH4(g) → CH3CCHCCH2* + 7 H2(g)", "rev-vdW-DF2": 3.75, "r²SCAN+rVV10": 4.34, "optB88-vdW": 3.6, "RPBE": 5.24, "range": "1.64 eV, 39% of their mean size (0.74 eV without RPBE)", "signs": "agree"}, "in_rev-vdW-DF2": {"bonded": "C to 1 Al; C to 2 Al (×2)", "bonds_to_the_slab_Å": {"C1–Al(s)": [2.15], "C4–Al(s)": [2.04, 2.09], "C7–Al(s)": [2.09, 2.11]}, "own_bonds_Å": {"C1–C4": 1.54, "C4–C5": 1.41, "C5–C7": 1.46, "C7–C8": 1.53}, "bader_charge_e": -2.88, "bader_charges_e": {"C1": -0.61, "C4": -1.04, "C5": -0.09, "C7": -1.11, "C8": 0.02}, "work_function_eV": {"clean": 4.22, "with_it": 4.03}, "largest_move_of_a_slab_atom_Å": 0.3, "wavenumbers_cm-1": "127 138 188 221 242 256 321 371 413 429 514 537 592 880 894 926 1001 1016 1042 1054 1143 1242 1346 1364 1375 1422 1439 2876 2886 2890 2929 2941 2951", "poses_and_their_eV_above_it_on_the_structures_mesh": [["C to 1 Al; C to 2 Al (×2)", 0.0], ["C to 1 Al (×2); C to 2 Al", 0.42]], "structure_Å": "C1 0.00 0.00 1.90; H2 0.59 0.62 2.60; H3 -0.93 -0.28 2.43; C4 0.77 -1.26 1.48; C5 2.00 -1.65 2.06; H6 2.33 -1.05 2.93; C7 2.93 -2.70 1.67; C8 3.81 -3.16 2.83; H9 4.65 -3.79 2.49; H10 3.23 -3.76 3.56; H11 4.25 -2.31 3.38; Al(s) -0.63 1.17 0.22; Al(s) 1.67 -0.33 -0.17; Al(s) 0.06 -2.48 0.01; Al(s) 2.48 -4.10 0.18; Al(s) 4.02 -1.92 0.04"}, "run_times": ["a search for a fragment's poses with the learned potential PET-MAD (95 atoms): 1,125 s on 16 vCPUs (Intel Xeon).", "relaxations with a learned potential, and not DFT (95 atoms): 15 s on one shared H100.", "rev-vdW-DF2 relaxation of a slab, 4 runs (84 to 95 atoms): 53 to 327 s each on 16 vCPUs (AMD EPYC, Intel Xeon).", "rev-vdW-DF2 single point on a slab, with a search for lower electronic states, 3 runs (84 to 95 atoms): 25 to 831 s each on 16 vCPUs (AMD EPYC, Intel Xeon).", "r²SCAN+rVV10 single point on a slab, with a search for lower electronic states, 2 runs (84 to 95 atoms): 214 to 283 s each on 16 vCPUs (Intel Xeon).", "optB88-vdW single point on a slab, with a search for lower electronic states, 2 runs (84 to 95 atoms): 37 s each on 16 vCPUs (AMD EPYC).", "RPBE single point on a slab, with a search for lower electronic states, 2 runs (84 to 95 atoms): 58 to 82 s each on 16 vCPUs (Intel Xeon).", "rev-vdW-DF2 force constants of an adsorbate by finite differences in the DFT code, 2 runs (95 atoms): 345 to 748 s each on 16 vCPUs (AMD EPYC, Intel Xeon)."]}